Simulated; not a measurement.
{"formula": "Ag3VO4", "space_group": "C2/c", "property": "relaxed structure and ground state", "method": {"name": "PBE0", "program": "dft", "in_general": "The crystal is relaxed with density functional theory in a plane-wave PAW code, using PBE0, a hybrid functional with a quarter of exact exchange, with spin. DFT starts from a learned potential's guess (PET-MAD or PET-OMat) where that lies near the starting structure, and from the starting structure too where the guess goes far. A few collinear magnetic orders are tried wherever a moment survives, and the relaxation keeps the starting symmetry unless such an order lowers it. All this is at 0 K, for perfectly ordered crystals, without zero-point energy, spin–orbit coupling, a Hubbard U or long-range dispersion forces. Here r²SCAN relaxes each crystal first and searches its magnetic orders. PBE0 then relaxes it again on a coarser k-mesh, and its energy is corrected to the usual mesh by the change that r²SCAN shows between the two. In HSE06, where we tested it, that leaves an error of about 2 meV per atom in an insulator, and up to 20 in a metal. Where both functionals give a crystal no moments and a gap of over 0.15 eV, and r²SCAN shows that the coarser mesh displaces its structure, that is corrected in the same way.", "caveats": ["Here k is in the reciprocal axes of the conventional cell. PBE0 is meant for wide gaps. In our tests, those that it put under 5 eV were 0.5 eV too wide on average, though ZnO's and AgCl's were a little too narrow."]}, "values": {"volume_Å3_per_atom": 15.33, "density_g_per_cm3": 5.94, "band_gap_eV": 3.06, "least_direct_gap_eV": 3.37, "magnetic_order": "none"}, "structure": {"cell": {"a": 10.645, "b": 5.074, "c": 10.183, "beta": 116.85}, "sites": [["Ag", "4a", 0, 0, 0], ["Ag", "8f", 0.2457, 0.4697, 0.1036], ["V", "4e", 0, 0.5585, 0.25], ["O", "8f", 0.0982, 0.3628, 0.3941], ["O", "8f", 0.108, 0.2463, 0.7041]], "relaxed_in": "PBE0", "starting_structure": "a measured one from the Crystallography Open Database", "before_relaxation": {"space_group": "C2/c", "cell": {"a": 10.177, "b": 4.979, "c": 10.215, "beta": 115.69}, "sites": [["Ag", "4a", 0, 0, 0], ["Ag", "8f", 0.2398, 0.4592, 0.0977], ["V", "4e", 0, 0.5362, 0.25], ["O", "8f", 0.0936, 0.3343, 0.3973], ["O", "8f", 0.1185, 0.2639, 0.7107]]}}, "measured": ["Measured at 100 K: a = 10.177 Å, b = 4.979 Å, c = 10.215 Å and β = 115.69° (Cloet et al., Chemistry of Materials, 2012; COD 4001677). The relaxed volume is 5.2% larger. In the measured cell, the relaxed fractional coordinates put every atom within 0.16 Å of its measured place."], "notes_on_the_results": {"notes": ["Relaxed Ag₃VO₄: space group C2/c, 16 atoms in the primitive cell, 15.33 Å³ per atom, 5.94 g/cm³", "Neighbours: Ag1 has 4 O (2 at 2.25 and 2 at 2.58 Å, the nearest two 180° apart) [AgO₄ square, uneven bonds, angles 82 to 98°]. Ag2 has 4 O (2 at 2.17, 1 at 2.57 and 1 at 2.59 Å, the nearest two 172° apart) and 1 Ag at 3.10 Å [AgO₄, with angles of 83 to 172°]. V has 4 O (2 at 1.69 and 2 at 1.73 Å) [VO₄ tetrahedron]. O1 has 1 V at 1.69 Å and 3 Ag (1 at 2.17, 1 at 2.58 and 1 at 2.59 Å). O2 has 1 V at 1.73 Å and 3 Ag (1 at 2.17, 1 at 2.25 and 1 at 2.57 Å). The shortest Ag–V distance is 3.20 Å.", "Formation energy: −1.175 eV per atom, from fcc Ag (space group Fm-3m), bcc V (space group Im-3m) and O₂ molecules.", "Magnetism: no moments. No lower state with moments came from a search in r²SCAN.", "r²SCAN had relaxed the crystal to 14.45 Å³ per atom.", "Band gap (PBE0): 3.06 eV, indirect, from a point near k = (0, 0.55, 0) to Γ. The least direct gap is 3.37 eV, at Γ. On this structure r²SCAN's gap is 1.38 eV, and its least direct gap is 1.64 eV. Here k is in the reciprocal axes of the conventional cell. PBE0 is meant for wide gaps. In our tests, those that it put under 5 eV were 0.5 eV too wide on average, though ZnO's and AgCl's were a little too narrow."]}, "run_times": {"this_calculation": ["r²SCAN single point, 4 runs (16 atoms): from 9 s (30 k-points, light settings) to 18 s (50 k-points, spin-polarised) on 4 vCPUs, summing to 50 s.", "r²SCAN single point, 2 runs (16 atoms, 192 k-points): 9 to 11 s each on 16 vCPUs.", "r²SCAN relaxation (16 atoms, 50 k-points, 7 steps): 11 s on 16 vCPUs (AMD EPYC).", "PBE0 relaxation (16 atoms, 24 k-points, 10 steps): 3.0 min on 16 vCPUs (Intel Xeon).", "r²SCAN single point with band energies (16 atoms, 50 k-points, bands at 98 k-points): 13 s on 16 vCPUs (Intel Xeon).", "r²SCAN single point with band energies, 2 runs (16 atoms, 50 k-points): 15 s (bands at 14 k-points) and 16 s (bands at 10 k-points) on 4 vCPUs (Intel Xeon).", "PBE0 single point with band energies (16 atoms, 64 k-points, bands at 3 k-points): 64 s on 16 vCPUs (Intel Xeon).", "Together these used 81 vCPU-minutes."]}}